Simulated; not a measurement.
{"formula": "LiMgBeH5", "space_group": "C2/c", "property": "electric field gradients and quadrupole couplings", "method": {"name": "r²SCAN", "program": "dft", "known_error": "In our tests on 74 crystals, 83 quadrupole couplings of various elements lay typically 10% from the measured ones, and within 25% four times in five, though small ones can be far off."}, "notes": ["The gradients are for atoms at rest. Vzz is the tensor's principal value of largest size. A coupling is the size of eQVzz/h, for the isotope's tabulated quadrupole moment Q (Stone, IAEA, INDC(NDS)-0833, 2021). A site's number counts its element's sites in the structure's order.", "Our tests had no ²H.", "The remaining notes are on the crystal's structure and ground state.", "The gap in r²SCAN is typically 20 to 30% too narrow, by our tests."], "caution": "Some of these results are doubtful; see the notes after them.", "values": {"sites": {"Li": {"Vzz_1e21_V_per_m2": -0.24, "asymmetry": 0.45, "isotope": "7Li", "quadrupole_coupling_size_MHz": 0.235, "highest_NQR_line_MHz": 0.122}, "Mg": {"Vzz_1e21_V_per_m2": -2.08, "asymmetry": 0.26, "Vzz_axis": "towards a neighbouring H", "isotope": "25Mg", "quadrupole_coupling_size_MHz": 10.0, "highest_NQR_line_MHz": 2.97}, "Be": {"Vzz_1e21_V_per_m2": 0.074, "asymmetry": 0.74, "isotope": "9Be", "quadrupole_coupling_size_MHz": 0.094, "highest_NQR_line_MHz": 0.051}, "H1": {"Vzz_1e21_V_per_m2": -0.66, "asymmetry": 0.9, "isotope": "2H", "quadrupole_coupling_size_MHz": 0.046, "highest_NQR_line_MHz": 0.044}, "H2": {"Vzz_1e21_V_per_m2": 0.97, "asymmetry": 0.23, "isotope": "2H", "quadrupole_coupling_size_MHz": 0.067, "highest_NQR_line_MHz": 0.054}, "H3": {"Vzz_1e21_V_per_m2": 0.97, "asymmetry": 0.24, "isotope": "2H", "quadrupole_coupling_size_MHz": 0.067, "highest_NQR_line_MHz": 0.054}}}, "structure": {"cell": {"a": 6.361, "b": 7.64, "c": 6.585, "beta": 114.79}, "sites": [["Li", "4e", 0, 0.3359, 0.25], ["Mg", "4a", 0, 0, 0], ["Be", "4e", 0, 0.6661, 0.25], ["H", "4e", 0, 0.1014, 0.25], ["H", "8f", 0.102, 0.2303, 0.6318], ["H", "8f", 0.1683, 0.4524, 0.9032]], "relaxed_in": "r²SCAN", "starting_structure": "a calculated one from the Alexandria database"}, "ground_state": {"method": "r²SCAN", "program": "dft", "energy_above_hull_meV_per_atom": 16, "magnetic_order": "none"}, "notes_on_the_results": {"notes": ["Where the asymmetry is near 1, Vzz's sign and axis say little."]}, "run_times": {"this_property": ["r²SCAN single point with electric field gradients (16 atoms, 288 k-points): 2 s on 16 vCPUs (Intel Xeon)."]}}